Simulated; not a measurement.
{"formula": "BaRuVO6", "space_group": "P312", "property": "effective masses", "method": {"name": "r²SCAN without spin–orbit coupling or phonons, as the bare bands' conductivity masses, averaged over each edge's carriers at 300 K", "program": "The DFT code and BoltzTraP2 26.3.1", "known_error": "We have no test on magnets or on bands as narrow as its holes', whose masses depend strongly on the functional, and whose real carriers often hop as small polarons."}, "notes": ["A carrier's mass is the harmonic mean over directions.", "The distance to the next band is the least at one k-point, among the states within 0.1 eV of the edge.", "The masses are averaged over magnetic domains.", "The moments are held in their order, which a real crystal may have lost at 300 K. Another order, even of nearly the same energy, can halve or double a heavy mass.", "The remaining notes are on the crystal's structure and ground state.", "r²SCAN can choose the wrong magnetic order, or give one to a crystal that really has none."], "caution": "Some of these results are doubtful; see the notes after them.", "values": {"electron_mass_mₑ": 2.8, "electron_masses_by_direction_mₑ": {"in the ab plane": 1.9, "along c": 35}, "electron_density_of_states_mass_mₑ": 6.3, "effective_density_of_conduction_states_at_300_K_per_cm3": 4e+20, "distance_to_the_next_conduction_band_of_its_spin_eV": 0.03, "hole_mass_mₑ": 4.7, "hole_masses_by_direction_mₑ": {"in the ab plane": 3.3, "along c": 42}, "hole_density_of_states_mass_mₑ": 13, "effective_density_of_valence_states_at_300_K_per_cm3": 1.2e+21, "distance_to_the_next_valence_band_of_its_spin_eV": 0.1}, "structure": {"cell": {"a": 5.124, "c": 5.697}, "sites": [["Ba", "1a", 0, 0, 0], ["Ru", "1d", "1/3", "2/3", 0.5], ["V", "1f", "2/3", "1/3", 0.5], ["O", "6l", 0.3969, 0.009, 0.312]], "relaxed_in": "r²SCAN", "starting_structure": "a calculated one from the Alexandria database"}, "ground_state": {"method": "r²SCAN", "program": "dft", "energy_above_hull_meV_per_atom": 83, "magnetic_order": "antiferromagnetic"}, "notes_on_the_results": {"notes": ["The gap of these bands, 1.07 eV, is well under HSE06's, 2.27, so their edges may be other states than the real ones, or have other shapes.", "The magnetic cell is twice as large as the crystal's primitive cell. That folds the bands, so the next band can be the same one, brought from another wavevector.", "The remaining notes are on the crystal's structure and ground state.", "A non-collinear magnetic order, of which none was calculated, is likely to be lower.", "Without a U, the gap in r²SCAN of a compound with moments on an open d shell can be several times too narrow.", "The ground state leaves out spin–orbit coupling, which is strong on Ru, and can change or remove the moments, and with them the order and any gap."]}, "run_times": {"this_property": ["r²SCAN single point with band energies, 6 runs (18 atoms, 150 k-points, spin-polarised): from 21 s (bands at 2 k-points) to 97 s (bands at 320 k-points) on 16 vCPUs (AMD EPYC), summing to 6.0 min.", "BoltzTraP2, band interpolation and Boltzmann transport (18 atoms, 12 bands, 574 irreducible k-points): 7 s on 4 vCPUs (AMD EPYC).", "Together these used 96 vCPU-minutes."]}}